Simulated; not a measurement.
{"material": "amorphous Ti₄₉Ta₂₃Ge₂₀Nb₈ oxide", "nominal_atomic_percent": {"Ge": 6.34, "Nb": 2.54, "O": 68.3, "Ta": 7.29, "Ti": 15.53}, "how_its_cells_were_made": "The learned potential PET-MAD-S 1.6 cooled 6 melts of about 101 atoms (starting temperature 3000 to 3300 K) at 66 to 73 K/ps, with its pressure corrected to DFT's, to 45% of their starting temperature, and then to 300 K in a few ps. VASP, in r²SCAN+rVV10 without spin, then relaxed each glass's atoms and volume at 0 K. Springs kept the hot anions from pairing. So fast a quench leaves more disorder than a real glass has, and the composition may really crystallise or unmix.", "cell": "Number 6 of 6. One cell's values scatter about the glass's.", "atoms_in_the_cell": {"Ge": 6, "Nb": 3, "O": 69, "Ta": 7, "Ti": 16}, "structure": {"method": "A learned potential's quench, last relaxed in r²SCAN+rVV10 by our DFT code.", "cubic_cell_side_angstrom": 10.757, "positions_angstrom": {"Ge": [[0.86, 6.18, 5.14], [3.85, 2.98, 5.12], [1.35, 3.85, 2.09], [8.0, 2.24, 5.24], [6.49, 5.62, 4.47], [5.76, 0.84, 4.05]], "Nb": [[10.27, 5.91, 8.34], [5.41, 10.48, 7.3], [2.86, 8.91, 4.51]], "O": [[2.86, 6.76, 10.36], [1.0, 8.88, 5.47], [0.48, 6.73, 6.8], [0.27, 0.74, 4.63], [9.54, 9.68, 10.47], [1.04, 4.48, 5.34], [1.28, 2.57, 3.27], [9.06, 5.91, 9.94], [6.07, 0.64, 5.79], [6.92, 3.99, 5.31], [8.43, 6.43, 7.64], [5.43, 10.23, 3.06], [5.3, 6.28, 5.62], [7.88, 2.69, 6.99], [7.66, 9.2, 2.01], [2.28, 9.15, 0.89], [1.94, 0.91, 1.23], [1.08, 10.56, 7.16], [5.42, 2.25, 8.96], [5.18, 8.17, 0.84], [3.71, 5.5, 7.69], [7.27, 1.68, 3.73], [2.06, 9.32, 9.24], [2.2, 10.18, 3.36], [9.37, 0.65, 8.42], [8.59, 6.67, 2.19], [9.78, 9.11, 7.41], [6.49, 4.87, 8.04], [10.4, 6.64, 4.02], [0.8, 4.88, 9.2], [9.52, 3.05, 4.83], [2.18, 3.5, 0.58], [0.26, 6.84, 0.84], [10.34, 2.72, 10.0], [7.78, 0.87, 0.59], [3.79, 4.47, 4.22], [5.62, 8.71, 7.08], [8.11, 6.06, 5.19], [3.71, 0.36, 7.82], [2.94, 7.99, 7.07], [8.71, 0.62, 5.77], [4.55, 0.25, 10.62], [9.93, 1.35, 1.71], [5.79, 2.59, 0.86], [2.79, 3.12, 8.44], [6.35, 4.71, 2.96], [8.07, 4.08, 1.02], [9.06, 8.97, 4.68], [5.33, 7.05, 8.94], [4.47, 5.65, 1.64], [4.79, 4.6, 10.18], [4.06, 7.86, 3.31], [6.66, 6.03, 0.14], [4.77, 3.18, 6.56], [2.44, 2.13, 5.77], [7.92, 2.55, 9.64], [10.44, 4.11, 1.62], [0.34, 2.27, 7.14], [0.37, 7.61, 9.04], [6.76, 10.7, 8.68], [1.88, 5.42, 2.6], [6.67, 7.33, 3.65], [9.58, 4.28, 7.58], [10.44, 9.81, 2.4], [2.41, 6.84, 4.7], [4.42, 1.91, 3.86], [3.94, 9.91, 5.47], [7.65, 8.28, 9.32], [1.71, 1.21, 9.44]], "Ta": [[0.76, 0.57, 2.72], [1.24, 8.64, 7.55], [2.71, 10.69, 10.57], [6.06, 4.42, 1.12], [10.06, 10.14, 5.73], [4.62, 3.92, 8.34], [9.56, 5.71, 1.02]], "Ti": [[1.51, 7.85, 10.63], [4.65, 6.68, 10.69], [9.24, 2.39, 8.34], [7.84, 4.71, 6.81], [8.95, 10.28, 1.34], [8.93, 2.48, 0.51], [6.13, 1.31, 10.27], [0.49, 2.75, 5.32], [8.66, 9.77, 8.88], [2.09, 1.33, 7.51], [5.93, 8.59, 2.45], [1.44, 3.19, 9.75], [4.54, 6.99, 7.14], [8.71, 7.34, 3.95], [7.22, 6.6, 9.14], [3.48, 5.96, 3.25]]}}, "density": {"method": "The volume that VASP's r²SCAN+rVV10 gave after the learned potential's quench.", "known_error": "It was 4% from the measured density (root mean square) in 45 oxide glasses and dense films.", "g_per_cm3": 5.14}, "thermal_conductivity": {"method": "Calculated by the harmonic theory of Allen and Feldman, in r²SCAN+rVV10 without spin, by our plane-wave PAW DFT code. That relaxed the cell's atoms again at its volume, to 0.003 eV/Å, and found its force constants by perturbation theory, at 500 eV and Γ. They were interpolated to 4×4×4 wavevectors, with the long-ranged forces of the Born charges. A mode's diffusivity sums its couplings to the others by the heat flux, and we gave that sum's delta function a Gaussian's standard deviation of 1.2 meV, which is four spacings of the lower half of the modes. The modes have Bose–Einstein statistics, and the structure is frozen at every temperature. Anharmonicity, the long free paths of sound waves, any electrons' heat and a film's interfaces are left out.", "known_error": "It usually reads low, and it failed its check on films. For about 55 bulk oxide glasses at room temperature, it gave a median 0.8 of the measured value, and 0.65 to 1.1 for eight in ten. About a quarter of those were measured as diffusivities, which we multiplied by our own heat capacities. For 19 oxide and nitride films the median was 0.8 too, but that range was 0.5 to 1.6, and it predicted the changes between one laboratory's films no better than assuming none. In–Zn and In–Ga–Zn oxides read 0.45 to 0.75, and no oxide of Hf or Zr could be checked. Other temperatures are nearly unchecked, and the cold values can be much lower still, as Si₃N₄'s was at 100 K.", "at_300_k_w_per_m_k": 0.931, "along_x_y_and_z_at_300_k_w_per_m_k": [0.878, 0.999, 0.915], "by_temperature_w_per_m_k": {"100 K": 0.442, "150 K": 0.626, "200 K": 0.76, "250 K": 0.858, "300 K": 0.931, "400 K": 1.03, "500 K": 1.08, "600 K": 1.12}}, "dielectric_response": {"method": "Perturbation theory in r²SCAN+rVV10 by our DFT code, on a shifted 2×2×2 mesh, with the ions' part from the harmonic modes at Γ. One soft mode can dominate that part in a cell.", "known_error": "These weren't themselves checked against measurements. In 356 oxide cells both constants were a median 2% above those of a method in VASP, whose static constant erred by about 25% against measured oxides. That one was 1.6 to 1.8 times too high for five of nine films with much La or Zr, and only 0.4 to 0.6 of the four highest measured constants, those of Nb₂O₅, SrTa₂O₆, LaLuO₃ and a bismuth borate.", "electronic_dielectric_constant": 4.77, "static_dielectric_constant": 22.1, "mean_born_charges_e": {"Ge": 4.3, "Nb": 5.88, "O": -2.49, "Ta": 6.43, "Ti": 5.19}}, "run_times": ["r²SCAN+rVV10 relaxation, perturbation theory with a field and Allen–Feldman sums in our DFT code (101 atoms): 624 s on 16 vCPUs (AMD EPYC)."]}